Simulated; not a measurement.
{"formula": "C7H12O4", "space_group": "C2", "property": "electric field gradients and quadrupole couplings", "method": {"name": "r²SCAN+rVV10", "program": "dft", "known_error": "In our tests on 74 crystals, 83 quadrupole couplings of various elements lay typically 10% from the measured ones, and within 25% four times in five, though small ones can be far off."}, "notes": ["The gradients are for atoms at rest. Vzz is the tensor's principal value of largest size. A coupling is the size of eQVzz/h, for the isotope's tabulated quadrupole moment Q (Stone, IAEA, INDC(NDS)-0833, 2021). A site's number counts its element's sites in the structure's order.", "Our tests had no ²H. Where water or a CH₃, NH₃ or NH₄ group turns, a measured coupling is an average, and can be far smaller.", "The remaining notes are on the crystal's structure and ground state.", "In a crystal of molecules, the gap in r²SCAN+rVV10 was typically 35 to 45% narrower than by G₀W₀ in our tests."], "caution": "Some of these results are doubtful; see the notes after them.", "structure": {"cell": {"a": 15.519, "b": 5.363, "c": 9.408, "beta": 105.7}, "sites": [["C", "4c", 0.0609, 0, 0.341], ["C", "4c", 0.0964, 0.2913, 0.1554], ["C", "4c", 0.1231, 0.4771, 0.7077], ["C", "4c", 0.1334, 0.1561, 0.3022], ["C", "4c", 0.1772, 0.9617, 0.1046], ["C", "4c", 0.1993, 0.6293, 0.6805], ["C", "4c", 0.2087, 0.9948, 0.2718], ["H", "4c", 0.0063, 0.1202, 0.3514], ["H", "4c", 0.0239, 0.313, 0.1269], ["H", "4c", 0.033, 0.8632, 0.2545], ["H", "4c", 0.0601, 0.5754, 0.6609], ["H", "4c", 0.0867, 0.9003, 0.4447], ["H", "4c", 0.1288, 0.4688, 0.1489], ["H", "4c", 0.1192, 0.2952, 0.6546], ["H", "4c", 0.1312, 0.4471, 0.8255], ["H", "4c", 0.1611, 0.2905, 0.3899], ["H", "4c", 0.1888, 0.6591, 0.5622], ["H", "4c", 0.1973, 0.8572, 0.8456], ["H", "4c", 0.2484, 0.642, 0.3022], ["O", "4c", 0.1154, 0.1292, 0.0423], ["O", "4c", 0.2028, 0.8027, 0.0334], ["O", "4c", 0.2028, 0.8714, 0.7445], ["O", "4c", 0.215, 0.7641, 0.3445]], "relaxed_in": "r²SCAN+rVV10", "starting_structure": "a measured one from the Crystallography Open Database"}, "values": {"sites": {"C1": {"Vzz_1e21_V_per_m2": 0.76, "asymmetry": 0.48}, "C2": {"Vzz_1e21_V_per_m2": 5.24, "asymmetry": 0.21}, "C3": {"Vzz_1e21_V_per_m2": 0.63, "asymmetry": 0.18}, "C4": {"Vzz_1e21_V_per_m2": -0.94, "asymmetry": 0.53}, "C5": {"Vzz_1e21_V_per_m2": -3.83, "asymmetry": 0.98}, "C6": {"Vzz_1e21_V_per_m2": 3.64, "asymmetry": 0.51}, "C7": {"Vzz_1e21_V_per_m2": 2.81, "asymmetry": 0.37}, "H1": {"Vzz_1e21_V_per_m2": 2.83, "asymmetry": 0.03, "isotope": "2H", "quadrupole_coupling_size_MHz": 0.196, "highest_NQR_line_MHz": 0.148}, "H2": {"Vzz_1e21_V_per_m2": 2.71, "asymmetry": 0.07, "isotope": "2H", "quadrupole_coupling_size_MHz": 0.187, "highest_NQR_line_MHz": 0.144}, "H3": {"Vzz_1e21_V_per_m2": 2.79, "asymmetry": 0.05, "isotope": "2H", "quadrupole_coupling_size_MHz": 0.193, "highest_NQR_line_MHz": 0.147}, "H4": {"Vzz_1e21_V_per_m2": 2.81, "asymmetry": 0.03, "isotope": "2H", "quadrupole_coupling_size_MHz": 0.194, "highest_NQR_line_MHz": 0.147}, "H5": {"Vzz_1e21_V_per_m2": 2.85, "asymmetry": 0.03, "isotope": "2H", "quadrupole_coupling_size_MHz": 0.197, "highest_NQR_line_MHz": 0.149}, "H6": {"Vzz_1e21_V_per_m2": 2.72, "asymmetry": 0.06, "isotope": "2H", "quadrupole_coupling_size_MHz": 0.188, "highest_NQR_line_MHz": 0.144}, "H7": {"Vzz_1e21_V_per_m2": 2.79, "asymmetry": 0.04, "isotope": "2H", "quadrupole_coupling_size_MHz": 0.193, "highest_NQR_line_MHz": 0.147}, "H8": {"Vzz_1e21_V_per_m2": 2.75, "asymmetry": 0.04, "isotope": "2H", "quadrupole_coupling_size_MHz": 0.19, "highest_NQR_line_MHz": 0.144}, "H9": {"Vzz_1e21_V_per_m2": 2.69, "asymmetry": 0.02, "isotope": "2H", "quadrupole_coupling_size_MHz": 0.186, "highest_NQR_line_MHz": 0.141}, "H10": {"Vzz_1e21_V_per_m2": 2.53, "asymmetry": 0.05, "isotope": "2H", "quadrupole_coupling_size_MHz": 0.175, "highest_NQR_line_MHz": 0.133}, "H11": {"Vzz_1e21_V_per_m2": 3.36, "asymmetry": 0.16, "isotope": "2H", "quadrupole_coupling_size_MHz": 0.232, "highest_NQR_line_MHz": 0.184}, "H12": {"Vzz_1e21_V_per_m2": 3.25, "asymmetry": 0.15, "isotope": "2H", "quadrupole_coupling_size_MHz": 0.224, "highest_NQR_line_MHz": 0.177}, "O1": {"Vzz_1e21_V_per_m2": 14.0, "asymmetry": 0.4, "Vzz_axis": "at 36° to its shortest bond (to C)", "isotope": "17O", "quadrupole_coupling_size_MHz": 8.65, "highest_NQR_line_MHz": 2.52}, "O2": {"Vzz_1e21_V_per_m2": -13.5, "asymmetry": 0.16, "Vzz_axis": "at 89° to its shortest bond (to C)", "isotope": "17O", "quadrupole_coupling_size_MHz": 8.35, "highest_NQR_line_MHz": 2.49}, "O3": {"Vzz_1e21_V_per_m2": -16.2, "asymmetry": 0.93, "Vzz_axis": "at 89° to the line to its nearest atom, an H", "isotope": "17O", "quadrupole_coupling_size_MHz": 10.1, "highest_NQR_line_MHz": 2.69}, "O4": {"Vzz_1e21_V_per_m2": 16.7, "asymmetry": 0.98, "isotope": "17O", "quadrupole_coupling_size_MHz": 10.3, "highest_NQR_line_MHz": 2.74}}}, "ground_state": {"method": "r²SCAN+rVV10", "program": "dft", "energy_above_hull_meV_per_atom": 162, "magnetic_order": "none"}, "notes_on_the_results": {"notes": ["By Löwdin's projections, O1's p orbital along the axis of Vzz holds 1.28 electrons, and the two across it 1.69 each on average; O3's p orbital along the axis of Vzz holds 1.92 electrons, and the two across it 1.50 each on average; O4's p orbital along the axis of Vzz holds 1.31 electrons, and the two across it 1.80 each on average. These counts move charge from anions to cations, so they compare only between sites with like neighbours, and to about 0.03 electron. In our tests such counts followed large changes of a gradient, but not always those of about 10%.", "Where the asymmetry is near 1, Vzz's sign and axis say little.", "The remaining notes are on the crystal's structure and ground state.", "Its volume ends 5% smaller than in the measured structure from which it began. The calculation leaves out thermal and zero-point expansion."]}, "run_times": {"this_property": ["r²SCAN+rVV10 single point with electric field gradients (46 atoms, 120 k-points): 22 s on 16 vCPUs (AMD EPYC).", "r²SCAN+rVV10 single point (46 atoms, 120 k-points): 28 s on 16 vCPUs (AMD EPYC).", "Together these used 13 vCPU-minutes."]}}